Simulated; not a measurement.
{"formula": "RbMgInBr6", "space_group": "P-31c", "property": "Bader charges", "method": {"name": "r²SCAN+rVV10, with Bader's analysis of the density", "program": "our DFT code", "known_error": "In our tests on over 100 crystals, our DFT code's and VASP's mean charges of an element differed by 0.01 e in the median, and by about 0.3 e at most, in perchlorates, where our DFT code's match a calculation with all the electrons."}, "notes": ["A Bader charge is not an oxidation state: in a salt it's usually smaller, and in an alloy it also counts how the atoms share the space.", "Our own script averages the atoms' charges, and gives any maximum of the density on a bond between two like atoms of a non-metal or metalloid to those atoms.", "The remaining notes are on the crystal's structure and ground state.", "The gap of a halide in r²SCAN+rVV10 is typically 25 to 35% too narrow, by our tests."], "structure": {"cell": {"a": 6.895, "c": 15.059}, "sites": [["Rb", "2b", 0, 0, 0], ["Mg", "2c", "1/3", "2/3", 0.25], ["In", "2d", "2/3", "1/3", 0.25], ["Br", "12i", 0.0019, 0.3686, 0.1475]], "relaxed_in": "r²SCAN+rVV10", "starting_structure": "a calculated one from the Alexandria database"}, "values": {"mean_charges_e": {"Rb": 0.87, "Mg": 1.71, "In": 1.55, "Br": -0.69}, "mean_basin_volumes_Å3": {"Rb": 29.4, "Mg": 5.9, "In": 15.1, "Br": 40.0}}, "ground_state": {"method": "r²SCAN+rVV10", "program": "our DFT code", "energy_above_hull_meV_per_atom": 25, "magnetic_order": "none"}, "notes_on_the_results": {"notes": ["The basins leave out 6% of the cell, where the density is under 0.001 electrons per bohr³."]}, "run_times": {"this_property": ["Our DFT code, r²SCAN+rVV10 single point with Bader charges (18 atoms, 75 k-points): 12 s on 16 vCPUs (Intel Xeon)."]}}